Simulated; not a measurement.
{"formula": "BiTi8O7", "space_group": "Cmmm", "property": "shifts of the vibrations at Γ with pressure", "method": {"name": "harmonic modes at Γ, from force constants by displacements in r²SCAN, in cells with 2% less and more volume, with the shape and atoms relaxed, in the same magnetic order", "program": "The DFT code, with our own scripts for the modes and their slopes", "known_error": "In our only test on a metal, Sb, the slope was nearly twice the measured one, while in 14 insulators without moments, half of 62 measured slopes, all under 10 cm⁻¹ per GPa, were met within 0.4."}, "notes": ["A Grüneisen parameter is −d ln ν/d ln V, and a slope is that times the frequency over the bulk modulus, both at zero pressure and 0 K.", "In our tests, two codes' Grüneisen parameters differed by up to 0.15 for lines above 170 cm⁻¹, and mostly by up to 0.4 for those from 90 to 150, and none under 90 was compared. For a line near 90 cm⁻¹ that pressure softens fast, they were −5.9 and −4.4.", "In our tests on 20 non-magnetic metals in r²SCAN, 1.5 times the k-points along each axis changed the highest line's Grüneisen parameter by 3% or less in 18, and by 10 and 14% in the other two.", "The k-points can move a metal's low modes far: in our tests a denser mesh raised one by half in one metal, and made a large imaginary one real in another.", "Wavevectors q are in the reciprocal axes of the conventional cell.", "The vibrations are calculated without spin–orbit coupling, which can shift them with such heavy atoms.", "The remaining notes are on the crystal's structure and ground state.", "Without a U, r²SCAN can turn an insulating oxide or halide with moments into a metal."], "caution": "Some of these results are doubtful; see the notes after them.", "values": {"highest_mode_slope_cm-1_per_GPa": 4.6, "highest_mode_gruneisen_parameter": 1.33, "least_gruneisen_parameter_of_modes_from_50_cm-1": null, "modes": [{"frequency_cm-1": 74, "symmetry": "B1u", "allowed_in": "infrared", "gruneisen_parameter": 1.7, "slope_cm-1_per_GPa": 0.8, "kinetic_energy_and_motion": "Bi 67%, Ti 26%"}, {"frequency_cm-1": 87, "symmetry": "B3u", "allowed_in": "infrared", "gruneisen_parameter": 0.0, "slope_cm-1_per_GPa": 0.0, "kinetic_energy_and_motion": "Ti 49%, Bi 41%"}, {"frequency_cm-1": 95, "symmetry": "B2u", "allowed_in": "infrared", "gruneisen_parameter": 2.0, "slope_cm-1_per_GPa": 1.2, "kinetic_energy_and_motion": "Bi 70%, Ti 24%"}, {"frequency_cm-1": 124, "symmetry": "B1u", "allowed_in": "infrared", "gruneisen_parameter": 0.8, "slope_cm-1_per_GPa": 0.6, "kinetic_energy_and_motion": "Ti 87%"}, {"frequency_cm-1": 146, "symmetry": "B1g", "allowed_in": "Raman", "gruneisen_parameter": 0.7, "slope_cm-1_per_GPa": 0.7, "kinetic_energy_and_motion": "Ti 87%"}, {"frequency_cm-1": 158, "symmetry": "B3g", "allowed_in": "Raman", "gruneisen_parameter": 0.4, "slope_cm-1_per_GPa": 0.4, "kinetic_energy_and_motion": "Ti 73%, O 27%"}, {"frequency_cm-1": 161, "symmetry": "B3u", "allowed_in": "infrared", "gruneisen_parameter": 3.4, "slope_cm-1_per_GPa": 3.4, "kinetic_energy_and_motion": "Ti 65%, Bi 29%"}, {"frequency_cm-1": 170, "symmetry": "Ag", "allowed_in": "Raman", "gruneisen_parameter": 0.33, "slope_cm-1_per_GPa": 0.3, "kinetic_energy_and_motion": "Ti 77%, O 23%"}, {"frequency_cm-1": 183, "symmetry": "B1g", "allowed_in": "Raman", "gruneisen_parameter": 1.15, "slope_cm-1_per_GPa": 1.3, "kinetic_energy_and_motion": "Ti 82%, O 18%"}, {"frequency_cm-1": 183, "symmetry": "B2g", "allowed_in": "Raman", "gruneisen_parameter": null, "slope_cm-1_per_GPa": null, "kinetic_energy_and_motion": "Ti 98%"}, {"frequency_cm-1": 188, "symmetry": "Au", "allowed_in": "neither Raman nor infrared", "gruneisen_parameter": 2.11, "slope_cm-1_per_GPa": 2.4, "kinetic_energy_and_motion": "Ti 79%, O 21%"}, {"frequency_cm-1": 197, "symmetry": "B3u", "allowed_in": "infrared", "gruneisen_parameter": 0.72, "slope_cm-1_per_GPa": 0.9, "kinetic_energy_and_motion": "Ti 92%"}, {"frequency_cm-1": 202, "symmetry": "B2g", "allowed_in": "Raman", "gruneisen_parameter": 1.24, "slope_cm-1_per_GPa": 1.5, "kinetic_energy_and_motion": "Ti 78%, O 22%"}, {"frequency_cm-1": 219, "symmetry": "B3g", "allowed_in": "Raman", "gruneisen_parameter": 0.74, "slope_cm-1_per_GPa": 1.0, "kinetic_energy_and_motion": "Ti 98%"}, {"frequency_cm-1": 234, "symmetry": "B2u", "allowed_in": "infrared", "gruneisen_parameter": 1.8, "slope_cm-1_per_GPa": 2.6, "kinetic_energy_and_motion": "Ti 80%, O 20%"}, {"frequency_cm-1": 251, "symmetry": "Ag", "allowed_in": "Raman", "gruneisen_parameter": null, "slope_cm-1_per_GPa": null, "kinetic_energy_and_motion": "Ti 99%"}, {"frequency_cm-1": 257, "symmetry": "B1u", "allowed_in": "infrared", "gruneisen_parameter": 0.65, "slope_cm-1_per_GPa": 1.0, "kinetic_energy_and_motion": "Ti 96%"}, {"frequency_cm-1": 258, "symmetry": "B2u", "allowed_in": "infrared", "gruneisen_parameter": 0.89, "slope_cm-1_per_GPa": 1.4, "kinetic_energy_and_motion": "Ti 82%, O 18%"}, {"frequency_cm-1": 265, "symmetry": "Ag", "allowed_in": "Raman", "gruneisen_parameter": 1.17, "slope_cm-1_per_GPa": 1.9, "kinetic_energy_and_motion": "Ti 95%"}, {"frequency_cm-1": 271, "symmetry": "B1g", "allowed_in": "Raman", "gruneisen_parameter": 1.35, "slope_cm-1_per_GPa": 2.2, "kinetic_energy_and_motion": "Ti 93%"}, {"frequency_cm-1": 283, "symmetry": "B2u", "allowed_in": "infrared", "gruneisen_parameter": null, "slope_cm-1_per_GPa": null, "kinetic_energy_and_motion": "O 62%, Ti 38%"}, {"frequency_cm-1": 313, "symmetry": "Ag", "allowed_in": "Raman", "gruneisen_parameter": 1.69, "slope_cm-1_per_GPa": 3.2, "kinetic_energy_and_motion": "Ti 77%, O 23%"}, {"frequency_cm-1": 322, "symmetry": "B3u", "allowed_in": "infrared", "gruneisen_parameter": 1.28, "slope_cm-1_per_GPa": 2.5, "kinetic_energy_and_motion": "Ti 83%, O 17%"}, {"frequency_cm-1": 332, "symmetry": "B1g", "allowed_in": "Raman", "gruneisen_parameter": 1.51, "slope_cm-1_per_GPa": 3.0, "kinetic_energy_and_motion": "Ti 89%"}, {"frequency_cm-1": 333, "symmetry": "B2u", "allowed_in": "infrared", "gruneisen_parameter": 1.05, "slope_cm-1_per_GPa": 2.1, "kinetic_energy_and_motion": "Ti 76%, O 24%"}, {"frequency_cm-1": 385, "symmetry": "B1u", "allowed_in": "infrared", "gruneisen_parameter": 1.49, "slope_cm-1_per_GPa": 3.5, "kinetic_energy_and_motion": "O 87%; stretches Ti–O"}, {"frequency_cm-1": 388, "symmetry": "B3g", "allowed_in": "Raman", "gruneisen_parameter": 1.47, "slope_cm-1_per_GPa": 3.5, "kinetic_energy_and_motion": "O 87%; stretches Ti–O"}, {"frequency_cm-1": 391, "symmetry": "B2g", "allowed_in": "Raman", "gruneisen_parameter": 1.66, "slope_cm-1_per_GPa": 3.9, "kinetic_energy_and_motion": "O 76%, Ti 24%; stretches Ti–O"}, {"frequency_cm-1": 403, "symmetry": "Au", "allowed_in": "neither Raman nor infrared", "gruneisen_parameter": 1.64, "slope_cm-1_per_GPa": 4.0, "kinetic_energy_and_motion": "O 79%, Ti 21%; stretches Ti–O"}, {"frequency_cm-1": 405, "symmetry": "B3u", "allowed_in": "infrared", "gruneisen_parameter": 1.82, "slope_cm-1_per_GPa": 4.5, "kinetic_energy_and_motion": "O 81%, Ti 19%; stretches Ti–O"}, {"frequency_cm-1": 431, "symmetry": "B1g", "allowed_in": "Raman", "gruneisen_parameter": 1.77, "slope_cm-1_per_GPa": 4.6, "kinetic_energy_and_motion": "O 76%, Ti 24%; stretches Ti–O"}, {"frequency_cm-1": 452, "symmetry": "B2u", "allowed_in": "infrared", "gruneisen_parameter": 1.67, "slope_cm-1_per_GPa": 4.6, "kinetic_energy_and_motion": "O 93%; stretches Ti–O"}, {"frequency_cm-1": 457, "symmetry": "Ag", "allowed_in": "Raman", "gruneisen_parameter": 1.74, "slope_cm-1_per_GPa": 4.8, "kinetic_energy_and_motion": "O 82%, Ti 18%; stretches Ti–O"}, {"frequency_cm-1": 458, "symmetry": "B3u", "allowed_in": "infrared", "gruneisen_parameter": 1.61, "slope_cm-1_per_GPa": 4.5, "kinetic_energy_and_motion": "O 85%, Ti 15%; stretches Ti–O"}, {"frequency_cm-1": 496, "symmetry": "B2u", "allowed_in": "infrared", "gruneisen_parameter": 1.16, "slope_cm-1_per_GPa": 3.5, "kinetic_energy_and_motion": "O 87%; stretches Ti–O"}, {"frequency_cm-1": 503, "symmetry": "B1u", "allowed_in": "infrared", "gruneisen_parameter": 2.21, "slope_cm-1_per_GPa": 6.8, "kinetic_energy_and_motion": "O 86%; stretches Ti–O"}, {"frequency_cm-1": 507, "symmetry": "B3g", "allowed_in": "Raman", "gruneisen_parameter": 2.22, "slope_cm-1_per_GPa": 6.9, "kinetic_energy_and_motion": "O 84%, Ti 16%; stretches Ti–O"}, {"frequency_cm-1": 508, "symmetry": "B3u", "allowed_in": "infrared", "gruneisen_parameter": 2.29, "slope_cm-1_per_GPa": 7.1, "kinetic_energy_and_motion": "O 84%, Ti 16%; stretches Ti–O"}, {"frequency_cm-1": 512, "symmetry": "B1g", "allowed_in": "Raman", "gruneisen_parameter": 2.1, "slope_cm-1_per_GPa": 6.5, "kinetic_energy_and_motion": "O 84%, Ti 16%; stretches Ti–O"}, {"frequency_cm-1": 516, "symmetry": "Ag", "allowed_in": "Raman", "gruneisen_parameter": 0.84, "slope_cm-1_per_GPa": 2.6, "kinetic_energy_and_motion": "O 94%; stretches Ti–O"}, {"frequency_cm-1": 542, "symmetry": "B3u", "allowed_in": "infrared", "gruneisen_parameter": 1.53, "slope_cm-1_per_GPa": 5.0, "kinetic_energy_and_motion": "O 92%; stretches Ti–O"}, {"frequency_cm-1": 542, "symmetry": "B2u", "allowed_in": "infrared", "gruneisen_parameter": 1.62, "slope_cm-1_per_GPa": 5.4, "kinetic_energy_and_motion": "O 74%, Ti 26%; stretches Ti–O"}, {"frequency_cm-1": 558, "symmetry": "B1u", "allowed_in": "infrared", "gruneisen_parameter": 0.45, "slope_cm-1_per_GPa": 1.5, "kinetic_energy_and_motion": "O 90%; stretches Ti–O"}, {"frequency_cm-1": 564, "symmetry": "Ag", "allowed_in": "Raman", "gruneisen_parameter": 1.05, "slope_cm-1_per_GPa": 3.6, "kinetic_energy_and_motion": "O 73%, Ti 27%; stretches Ti–O"}, {"frequency_cm-1": 564, "symmetry": "B1g", "allowed_in": "Raman", "gruneisen_parameter": 1.33, "slope_cm-1_per_GPa": 4.6, "kinetic_energy_and_motion": "O 92%; stretches Ti–O"}], "bulk_modulus_GPa": 164, "percent_change_of_axes_for_1_percent_of_volume": {"a": 0.27, "b": 0.35, "c": 0.38}}, "structure": {"cell": {"a": 7.791, "b": 16.871, "c": 3.021}, "sites": [["Bi", "2a", 0, 0, 0], ["Ti", "4h", 0.328, 0, 0.5], ["Ti", "4j", 0, 0.2957, 0.5], ["Ti", "8p", 0.184, 0.1713, 0], ["O", "2b", 0.5, 0, 0], ["O", "4j", 0, 0.1778, 0.5], ["O", "8q", 0.1777, 0.3795, 0.5]], "relaxed_in": "r²SCAN", "starting_structure": "a calculated one from the Materials Project"}, "ground_state": {"method": "r²SCAN", "program": "dft", "energy_above_hull_meV_per_atom": 28, "magnetic_order": "ferromagnetic", "kind_of_order_is_decided_in_this_method": false}, "notes_on_the_results": {"notes": ["The lines at 183, 251 and 283 cm⁻¹ move too unevenly on the two sides to have a single slope. Squeezing and stretching give Grüneisen parameters of −0.79 and −1.84 at 183 cm⁻¹; 4.15 and 1.72 at 251 cm⁻¹; 0.55 and −0.53 at 283 cm⁻¹. Any other figure for such a line is the mean of the two sides', and counts as no value.", "If it's really a metal, free electrons largely hide the infrared lines.", "Its harmonic spectrum, by frozen waves, has a mode of 12i cm⁻¹ at q = (1, 0, 1/2), so the crystal may distort at 0 K, and all of this is for the undistorted structure. r²SCAN can invent an imaginary mode in a magnetic metal: in our test it gave a stable ferromagnet (hcp Co) a large one, in two programs.", "The remaining notes are on the crystal's structure and ground state.", "The magnetic order is undecided, since the lowest states are too close to rank with confidence. DFT often gives a metal weak moments that the real one lacks, so this one's may not be real."]}, "run_times": {"this_property": ["r²SCAN relaxation in a fixed cell, 8 runs (16 atoms, 432 k-points, spin-polarised): from 54 s (3 steps) to 87 s (6 steps) on 16 vCPUs (AMD EPYC), summing to 9.7 min.", "r²SCAN finite-difference Γ-point phonons with their ground state, 3 runs (16 atoms, 432 k-points, spin-polarised): 20 to 23 min each on 16 vCPUs (AMD EPYC), summing to 62 min.", "Together these used 19 vCPU-hours."]}}